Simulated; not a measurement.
{"formula": "RbGe2SbCl8", "space_group": "P-1", "property": "electric field gradients and quadrupole couplings", "method": {"name": "r²SCAN+rVV10", "program": "dft", "known_error": "In our tests on 74 crystals, 83 quadrupole couplings of various elements lay typically 10% from the measured ones, and within 25% four times in five, though small ones can be far off."}, "notes": ["The gradients are for atoms at rest. Vzz is the tensor's principal value of largest size. A coupling is the size of eQVzz/h, for the isotope's tabulated quadrupole moment Q (Stone, IAEA, INDC(NDS)-0833, 2021). A site's number counts its element's sites in the structure's order.", "Spin–orbit coupling is left out, which can move the gradients at and beside Sb. In our tests it moved some heavy elements' by next to nothing, and Bi's in Bi₂Se₃ by over half.", "The remaining notes are on the crystal's structure and ground state.", "The gap of a halide in r²SCAN+rVV10 is typically 25 to 35% too narrow, by our tests."], "caution": "The crystal's structure or ground state is in some doubt; see the notes after the results.", "structure": {"cell": {"a": 5.961, "b": 7.209, "c": 8.272, "alpha": 88.54, "beta": 104.16, "gamma": 97.74}, "sites": [["Rb", "1a", 0, 0, 0], ["Ge", "2i", 0.4614, 0.617, 0.2614], ["Sb", "1b", 0, 0, 0.5], ["Cl", "2i", 0.223, 0.2444, 0.3398], ["Cl", "2i", 0.1349, 0.7136, 0.3599], ["Cl", "2i", 0.3764, 0.0436, 0.7601], ["Cl", "2i", 0.2661, 0.6205, -0.0085]], "relaxed_in": "r²SCAN+rVV10", "starting_structure": "a calculated one from the Alexandria database"}, "values": {"sites": {"Rb": {"Vzz_1e21_V_per_m2": -3.6, "asymmetry": 0.34, "isotope": "87Rb", "quadrupole_coupling_size_MHz": 11.6, "highest_NQR_line_MHz": 5.92}, "Ge": {"Vzz_1e21_V_per_m2": -15.3, "asymmetry": 0.15, "isotope": "73Ge", "quadrupole_coupling_size_MHz": 72.7, "highest_NQR_line_MHz": 12.1}, "Sb": {"Vzz_1e21_V_per_m2": -11.5, "asymmetry": 0.33, "isotope": "121Sb", "quadrupole_coupling_size_MHz": 150, "highest_NQR_line_MHz": 44.2}, "Cl1": {"Vzz_1e21_V_per_m2": 13.5, "asymmetry": 0.25, "Vzz_axis": "towards a neighbouring Sb", "isotope": "35Cl", "quadrupole_coupling_size_MHz": 26.7, "highest_NQR_line_MHz": 13.5}, "Cl2": {"Vzz_1e21_V_per_m2": 17.2, "asymmetry": 0.22, "Vzz_axis": "at 17° to its shortest bond (to Ge)", "isotope": "35Cl", "quadrupole_coupling_size_MHz": 34.0, "highest_NQR_line_MHz": 17.1}, "Cl3": {"Vzz_1e21_V_per_m2": -9.96, "asymmetry": 0.7, "Vzz_axis": "at 89° to its shortest bond (to Ge)", "isotope": "35Cl", "quadrupole_coupling_size_MHz": 19.7, "highest_NQR_line_MHz": 10.6}, "Cl4": {"Vzz_1e21_V_per_m2": 15.7, "asymmetry": 0.1, "Vzz_axis": "towards a neighbouring Ge", "isotope": "35Cl", "quadrupole_coupling_size_MHz": 31.0, "highest_NQR_line_MHz": 15.5}}}, "ground_state": {"method": "r²SCAN+rVV10", "program": "dft", "energy_above_hull_meV_per_atom": 71, "magnetic_order": "none"}, "notes_on_the_results": {"notes": ["By Löwdin's projections, Cl1's p orbital along the axis of Vzz holds 1.65 electrons, and the two across it 1.92 each on average; Cl2's p orbital along the axis of Vzz holds 1.58 electrons, and the two across it 1.91 each on average; Cl4's p orbital along the axis of Vzz holds 1.59 electrons, and the two across it 1.91 each on average. These counts move charge from anions to cations, so they compare only between sites with like neighbours, and to about 0.03 electron. In our tests such counts followed large changes of a gradient, but not always those of about 10%.", "The remaining notes are on the crystal's structure and ground state.", "The crystal's relaxation moved far from the starting structure."]}, "run_times": {"this_property": ["r²SCAN+rVV10 single point with electric field gradients (12 atoms, 120 k-points): 18 s on 16 vCPUs (Intel Xeon).", "r²SCAN+rVV10 single point (12 atoms, 120 k-points): 28 s on 16 vCPUs (Intel Xeon).", "Together these used 12 vCPU-minutes."]}}